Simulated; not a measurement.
{"formula": "HfF4", "space_group": "P4_2/m", "property": "refractive index and optical absorption", "method": {"name": "r²SCAN by independent particles, moved to HSE06's gap, without excitons, local fields, phonons or spin–orbit coupling", "program": "dft", "known_error": "In our tests on 54 crystals with direct gaps over 1.2 eV, it missed the refractive index measured below the gap by 3% on average, while Abbe numbers were about a quarter too high, and absorption near the edge was often only half the measured."}, "notes": ["The onsets rest on HSE06's gap, which is too narrow in such halides, and leave out excitons, which lower a real edge and so take back part of that error. In our tests on five, that gap lay from 1.5 eV under the measured edge of absorption to 0.3 above it.", "The remaining notes are on the crystal's structure and ground state.", "The gap of a halide in r²SCAN is typically 25 to 35% too narrow, by our tests."], "values": {"refractive_index_at_long_wavelengths": 1.59, "electronic_permittivity": 2.52, "refractive_index_at_589_nm": 1.6, "refractive_index_at_589_nm_by_polarisation": {"across c": 1.6, "along c": 1.59}, "birefringence_at_long_wavelengths": 0.004, "birefringence_at_589_nm": 0.005, "abbe_number": 93, "onset_of_direct_absorption_at_1_per_μm_eV": 8.97, "onset_above_band_gap_eV": 0.69, "onset_of_direct_absorption_at_10_per_μm_eV": 9.48, "direct_absorption_at_589_nm_per_μm": 0, "efficiency_of_an_ideal_solar_cell_0.5_μm_thick_by_direct_absorption_percent": 0.0}, "measured": ["Measured on HfF4 (C2/c): size of the birefringence 0.04 (at 589 nm)."], "structure": {"cell": {"a": 7.867, "c": 7.681}, "sites": [["Hf", "8k", 0.1805, 0.3174, 0.2302], ["F", "4i", 0, 0.5, 0.2986], ["F", "4j", 0.1645, 0.4615, 0], ["F", "4j", 0.2084, 0.1717, 0], ["F", "4j", 0.3182, 0.8049, 0], ["F", "8k", 0.0597, 0.7885, 0.193], ["F", "8k", 0.2967, 0.5629, 0.2873]], "relaxed_in": "r²SCAN", "starting_structure": "a calculated one from the Materials Cloud three-dimensional crystals database, as copied in the data set Massive Atomic Diversity"}, "ground_state": {"method": "r²SCAN", "program": "dft", "energy_above_hull_meV_per_atom": 0, "magnetic_order": "none"}, "notes_on_the_results": {"notes": ["Every transition is moved up by 1.66 eV, which makes the least direct gap 8.28 eV, as in HSE06. That is also its band gap.", "The transition across r²SCAN's least direct gap, at M, is forbidden or nearly so: its Kane energy 2|p|²/m is under 0.01 eV. The first transition at that point whose mean Kane energy is 1 eV or more lies 1.46 eV higher.", "Direct absorption that is under 1 per μm, but can still matter in a thick piece, begins at the least direct gap of 8.28 eV.", "Some polarisation reaches 1 per μm at 8.95 eV, and at 9.15 eV all of them do, a spread of 0.20 eV. By axis, it is first reached at 8.95 eV across c and 9.15 eV along c.", "Up to 15 eV, the mean ε₂, smoothed, has a peak of 4.1 at 13.4 eV."]}, "run_times": {"this_property": ["HSE06 single point with band energies (40 atoms, 3×3×3 k-mesh, bands at 5 k-points): 55 s on 32 vCPUs (AMD EPYC).", "r²SCAN single point with independent-particle optics, 2 runs (40 atoms, 36 k-points): 65 s (1 k-point for the optics, 122 empty bands) and 26 min (162 empty bands) on 4 vCPUs (AMD EPYC).", "Together these used 2.3 vCPU-hours."]}}